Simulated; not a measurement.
{"material": "monolayer InSe on TiN(110)", "family": "contacts to monolayer semiconductors", "design": {"channel": "InSe", "contact": "TiN", "face": "(110)"}, "system": "monolayer InSe on TiN(110)", "channel": "InSe", "contact": "TiN", "contact_structure": "rock salt", "contact_face": "(110)", "method": "One unstrained sheet on a slab of the contact, relaxed in r²SCAN+rVV10 by our DFT code, with 0.1 eV of Gaussian smearing, from a structure that the learned potential PET-MAD had chosen and relaxed. The free sheet's HSE06 band edges, with spin–orbit shifts from r²SCAN in VASP, are placed by the electrostatic potential at the sheet's innermost atoms. The values are the cells' weighted mean.", "check_against_measurements": {"summary": "Against published spectra of 18 monolayers on clean conductors (such as those of Bruix et al.), hole barriers were 0.20 eV off (root mean square, and 0.64 at worst), and the change from one channel to another 0.13 eV off, while three monolayer transistors' electron barriers (Xing et al. and Liu et al.) were 0.16 to 0.63 eV under the calculated ones. The change from one contact to another is much less sure: in those spectra it was 0.23 eV off, no better than predicting no change (0.20), and in devices, mostly of thicker flakes that were calculated as one sheet, it was 0.34 eV off against 0.42, a gain that rests on one laboratory's series, with only 5 of 14 large calculated changes measured at half their size or more. One more measured contact gave no result, as its relaxation didn't settle. A later comparison, with one spectrum each of MoSSe, WSSe, PtTe₂, phosphorene, arsenene and PbI₂ (such as that of Sakano et al.), was worse: their hole barriers were 0.38 eV off (0.73 for phosphorene), and a change of channel 0.41 eV, against 0.73 for predicting none. Beyond those, only the dichalcogenides of Mo and W, PtSe₂, InSe and GaSe were compared. The other properties, the metallic compounds and most of the other contacts weren't.", "properties": {"electron barrier": {"bar": "missed, with an error of 0.23 eV in a change of contact in spectra, against 0.20 for predicting no change, though it met the bar in devices and, over all the spectra, for a change of channel", "least_change_taken_as_resolved": "0.45 eV"}, "hole barrier": {"bar": "missed, with an error of 0.23 eV in a change of contact in spectra, against 0.20 for predicting no change, though it met the bar in devices and, over all the spectra, for a change of channel", "least_change_taken_as_resolved": "0.45 eV"}}, "failed": {"a barrier's change between two contacts, against spectra": "an error in a change of 0.23 eV, against a bar of 0.40 and 0.20 for predicting no change, though it beat that against devices"}}, "limits": "This is an ideal, clean and static contact to an undoped sheet, unlike a metal that is evaporated straight onto one. The free sheet's edges are moved rigidly, which leaves out the contact's screening of the gap and the mixing of their states. Barriers read from transistors can be far lower. Only pure Fe, Co and Ni have spin, and no charge density wave is looked for, though a contact's free top layer can relax into one. The sheet can shift one thin slab's work function by up to about 0.3 eV.", "caution": "Some of these results are doubtful; see the notes after them.", "definitions": "The electron barrier is the sheet's conduction edge less the Fermi level, and the hole barrier the Fermi level less its valence edge. The spacing is between the two facing planes of atoms. The work of separation parts the two without letting either relax.", "free_sheet": {"structure": "GaSe type", "lattice_A": [4.007, 4.007], "ionisation_energy_eV": 6.473, "electron_affinity_eV": 4.061}, "values": {"electron_barrier_eV": 0.629, "hole_barrier_eV": 1.783, "work_function_of_slab_underside_eV": 3.066, "vacuum_level_change_on_adding_sheet_eV": 1.719, "rigid_work_of_separation_J_per_m2": 2.216, "spacing_between_outer_planes_A": 2.424}, "cells": [{"contact_thickness": "6 planes", "contact_strains": [0.0315, -0.0386], "area_A2": 125.15, "weight": 0.5, "values": {"electron_barrier_eV": 0.525, "hole_barrier_eV": 1.887, "work_function_of_slab_underside_eV": 3.012, "vacuum_level_change_on_adding_sheet_eV": 1.66, "rigid_work_of_separation_J_per_m2": 2.069, "spacing_between_outer_planes_A": 2.468}, "largest_force_eV_per_A": 0.02, "structure_from_learned_potential": {"cell_A": [[-2.004, 10.411, 0.0], [-12.021, 0.0, 0.0], [0.0, 0.0, 29.597]], "symbols": ["In", "In", "Se", "Se", "In", "In", "Se", "Se", "In", "In", "Se", "Se", "In", "In", "Se", "Se", "In", "In", "Se", "Se", "In", "In", "Se", "Se", "In", "In", "Se", "Se", "In", "In", "Se", "Se", "In", "In", "Se", "Se", "Ti", "Ti", "Ti", "Ti", "Ti", "Ti", "Ti", "Ti", "Ti", "Ti", "N", "N", "N", "N", "N", "N", "N", "N", "N", "N", "Ti", "Ti", "Ti", "Ti", "Ti", "Ti", "Ti", "Ti", "Ti", "Ti", "N", "N", "N", "N", "N", "N", "N", "N", "N", "N", "Ti", "Ti", "Ti", "Ti", "Ti", "Ti", "Ti", "Ti", "Ti", "Ti", "N", "N", "N", "N", "N", "N", "N", "N", "N", "N", "Ti", "Ti", "Ti", "Ti", "Ti", "Ti", "Ti", "Ti", "Ti", "Ti", "N", "N", "N", "N", "N", "N", "N", "N", "N", "N", "Ti", "Ti", "Ti", "Ti", "Ti", "Ti", "Ti", "Ti", "Ti", "Ti", "N", "N", "N", "N", "N", "N", "N", "N", "N", "N", "Ti", "Ti", "Ti", "Ti", "Ti", "Ti", "Ti", "Ti", "Ti", "Ti", "N", "N", "N", "N", "N", "N", "N", "N", "N", "N"], "positions_A": [[-21.506, 10.952, 21.061], [-21.648, 10.919, 18.221], [-21.337, 13.166, 22.456], [-22.092, 13.281, 16.9], [-23.362, 14.38, 21.27], [-23.881, 14.336, 18.552], [-23.353, 16.727, 22.556], [-23.637, 16.565, 17.054], [-25.515, 17.724, 21.441], [-25.526, 17.358, 18.68], [-25.457, 20.175, 22.4], [-25.31, 19.52, 17.196], [-17.475, 10.85, 20.763], [-16.426, 11.594, 18.258], [-17.462, 13.136, 22.168], [-18.067, 12.808, 16.576], [-19.469, 14.252, 20.926], [-19.82, 14.173, 18.072], [-19.504, 16.638, 22.064], [-19.66, 16.633, 16.958], [-21.566, 17.854, 20.944], [-21.687, 17.989, 18.107], [-21.44, 20.168, 22.169], [-21.806, 20.285, 16.699], [-13.473, 10.897, 21.127], [-13.298, 10.29, 18.355], [-13.441, 13.173, 22.42], [-13.257, 12.045, 16.444], [-15.413, 14.441, 21.032], [-14.617, 13.816, 18.386], [-15.575, 16.649, 22.597], [-15.314, 16.094, 17.008], [-17.359, 17.763, 20.999], [-17.334, 17.447, 18.136], [-17.538, 20.088, 22.215], [-17.386, 19.777, 16.769], [-9.853, 1.893, 14.465], [-4.971, 0.993, 14.516], [-7.992, 4.059, 14.399], [-11.189, 7.5, 14.619], [-0.055, 0.109, 14.511], [-3.037, 3.11, 14.368], [-5.995, 6.235, 14.358], [-9.016, 9.365, 14.424], [-0.984, 5.27, 14.408], [-3.978, 8.371, 14.382], [-9.358, 5.545, 14.388], [-4.509, 4.689, 14.387], [-7.48, 7.747, 14.409], [-8.493, 0.486, 14.434], [-11.651, 3.803, 14.402], [-2.554, 6.83, 14.393], [-5.512, 9.894, 14.399], [-6.481, 2.561, 14.38], [-12.535, 8.858, 14.43], [-1.535, 1.601, 14.397], [-11.519, 9.877, 13.037], [-6.52, 8.841, 13.088], [-7.457, 1.521, 13.044], [-10.517, 4.695, 13.102], [-13.55, 7.837, 13.048], [-2.509, 0.529, 13.068], [-5.493, 3.622, 13.067], [-8.536, 6.75, 13.113], [-0.497, 2.642, 13.094], [-3.509, 5.742, 13.078], [-9.001, 3.092, 13.026], [-4.006, 2.071, 13.021], [-6.999, 5.179, 13.032], [-10.036, 8.302, 13.057], [-11.012, 1.051, 13.042], [-2.003, 4.199, 13.029], [-5.013, 7.29, 13.026], [-6.002, -0.033, 13.034], [-12.007, 6.284, 13.059], [-3.011, 9.395, 13.025], [-11.02, 7.288, 11.506], [-6.011, 6.246, 11.506], [-9.016, 9.37, 11.506], [-10.018, 2.082, 11.506], [-13.023, 5.205, 11.506], [-4.007, 8.329, 11.506], [-5.009, 1.041, 11.506], [-8.014, 4.164, 11.506], [0.0, 0.0, 11.506], [-3.005, 3.123, 11.506], [-8.515, 0.52, 11.484], [-5.51, 9.89, 11.484], [-6.512, 2.603, 11.484], [-9.517, 5.726, 11.484], [-12.522, 8.849, 11.484], [-1.503, 1.562, 11.484], [-4.508, 4.685, 11.484], [-7.513, 7.808, 11.484], [-11.52, 3.644, 11.484], [-2.504, 6.767, 11.484], [-10.519, 4.685, 9.96], [-5.51, 3.644, 9.96], [-8.515, 6.767, 9.96], [-11.52, 9.89, 9.96], [-12.522, 2.603, 9.96], [-3.506, 5.726, 9.96], [-6.512, 8.849, 9.96], [-7.513, 1.562, 9.96], [-13.524, 7.808, 9.96], [-2.504, 0.52, 9.96], [-10.018, 8.329, 9.99], [-5.009, 7.288, 9.99], [-8.014, 10.411, 9.99], [-9.016, 3.123, 9.99], [-12.021, 6.246, 9.99], [-3.005, 9.37, 9.99], [-4.007, 2.082, 9.99], [-7.012, 5.205, 9.99], [-11.02, 1.041, 9.99], [-2.004, 4.164, 9.99], [-10.018, 2.082, 8.395], [-5.009, 1.041, 8.395], [-8.014, 4.164, 8.395], [-11.02, 7.288, 8.395], [-12.021, 0.0, 8.395], [-3.005, 3.123, 8.395], [-6.011, 6.246, 8.395], [-9.016, 9.37, 8.395], [-13.023, 5.205, 8.395], [-4.007, 8.329, 8.395], [-9.517, 5.726, 8.459], [-4.508, 4.685, 8.459], [-7.513, 7.808, 8.459], [-8.515, 0.52, 8.459], [-11.52, 3.644, 8.459], [-2.504, 6.767, 8.459], [-5.51, 9.89, 8.459], [-6.512, 2.603, 8.459], [-12.522, 8.849, 8.459], [-1.503, 1.562, 8.459], [-11.52, 9.89, 7.138], [-6.512, 8.849, 7.138], [-7.513, 1.562, 7.138], [-10.519, 4.685, 7.138], [-1.503, 7.808, 7.138], [-2.504, 0.52, 7.138], [-5.51, 3.644, 7.138], [-8.515, 6.767, 7.138], [-0.501, 2.603, 7.138], [-3.506, 5.726, 7.138], [-9.016, 3.123, 7.0], [-4.007, 2.082, 7.0], [-7.012, 5.205, 7.0], [-10.018, 8.329, 7.0], [-11.02, 1.041, 7.0], [-2.004, 4.164, 7.0], [-5.009, 7.288, 7.0], [-6.011, 0.0, 7.0], [-12.021, 6.246, 7.0], [-3.005, 9.37, 7.0]]}, "structure_after_dft": {"cell_A": [[-2.004, 10.411, 0.0], [-12.021, 0.0, 0.0], [0.0, 0.0, 29.597]], "symbols": ["In", "In", "Se", "Se", "In", "In", "Se", "Se", "In", "In", "Se", "Se", "In", "In", "Se", "Se", "In", "In", "Se", "Se", "In", "In", "Se", "Se", "In", "In", "Se", "Se", "In", "In", "Se", "Se", "In", "In", "Se", "Se", "Ti", "Ti", "Ti", "Ti", "Ti", "Ti", "Ti", "Ti", "Ti", "Ti", "N", "N", "N", "N", "N", "N", "N", "N", "N", "N", "Ti", "Ti", "Ti", "Ti", "Ti", "Ti", "Ti", "Ti", "Ti", "Ti", "N", "N", "N", "N", "N", "N", "N", "N", "N", "N", "Ti", "Ti", "Ti", "Ti", "Ti", "Ti", "Ti", "Ti", "Ti", "Ti", "N", "N", "N", "N", "N", "N", "N", "N", "N", "N", "Ti", "Ti", "Ti", "Ti", "Ti", "Ti", "Ti", "Ti", "Ti", "Ti", "N", "N", "N", "N", "N", "N", "N", "N", "N", "N", "Ti", "Ti", "Ti", "Ti", "Ti", "Ti", "Ti", "Ti", "Ti", "Ti", "N", "N", "N", "N", "N", "N", "N", "N", "N", "N", "Ti", "Ti", "Ti", "Ti", "Ti", "Ti", "Ti", "Ti", "Ti", "Ti", "N", "N", "N", "N", "N", "N", "N", "N", "N", "N"], "positions_A": [[-21.563, 10.754, 21.039], [-21.605, 10.73, 18.219], [-21.387, 12.955, 22.463], [-22.137, 13.079, 16.968], [-23.425, 14.178, 21.345], [-23.93, 14.123, 18.648], [-23.468, 16.567, 22.516], [-23.639, 16.302, 17.162], [-25.619, 17.553, 21.371], [-25.596, 17.246, 18.606], [-25.531, 19.989, 22.341], [-25.277, 19.382, 17.096], [-17.562, 10.692, 20.738], [-16.5, 11.448, 18.254], [-17.575, 12.949, 22.2], [-18.075, 12.776, 16.606], [-19.552, 14.063, 20.908], [-19.898, 14.029, 18.082], [-19.584, 16.456, 22.026], [-19.729, 16.511, 17.023], [-21.649, 17.692, 20.934], [-21.77, 17.857, 18.133], [-21.503, 19.994, 22.175], [-21.735, 20.156, 16.733], [-13.524, 10.713, 21.042], [-13.24, 10.214, 18.262], [-13.534, 12.95, 22.406], [-13.329, 12.002, 16.406], [-15.542, 14.303, 21.117], [-14.695, 13.671, 18.516], [-15.659, 16.542, 22.609], [-15.404, 15.908, 17.046], [-17.447, 17.569, 20.957], [-17.392, 17.317, 18.127], [-17.594, 19.915, 22.118], [-17.424, 19.674, 16.836], [-9.857, 1.902, 14.442], [-4.984, 1.03, 14.47], [-7.988, 4.088, 14.412], [-11.115, 7.419, 14.445], [0.043, -0.012, 14.461], [-3.041, 3.132, 14.39], [-5.997, 6.235, 14.391], [-9.018, 9.396, 14.428], [-1.017, 5.239, 14.418], [-3.99, 8.35, 14.389], [-9.448, 5.645, 14.367], [-4.511, 4.69, 14.375], [-7.466, 7.745, 14.395], [-8.483, 0.487, 14.435], [-11.632, 3.774, 14.391], [-2.547, 6.811, 14.388], [-5.501, 9.887, 14.389], [-6.497, 2.588, 14.384], [-12.541, 8.864, 14.409], [-1.556, 1.622, 14.368], [-11.513, 9.877, 13.026], [-6.518, 8.852, 13.084], [-7.457, 1.536, 13.04], [-10.524, 4.688, 13.124], [-13.552, 7.822, 13.05], [-2.489, 0.529, 13.085], [-5.506, 3.637, 13.06], [-8.532, 6.758, 13.112], [-0.501, 2.631, 13.102], [-3.51, 5.733, 13.075], [-9.001, 3.111, 13.032], [-4.004, 2.078, 13.025], [-7.01, 5.194, 13.027], [-10.022, 8.32, 13.043], [-11.005, 1.039, 13.041], [-2.004, 4.186, 13.019], [-5.016, 7.288, 13.017], [-6.003, -0.022, 13.038], [-12.022, 6.27, 13.046], [-3.016, 9.376, 13.026], [-11.02, 7.288, 11.519], [-6.011, 6.246, 11.519], [-9.016, 9.37, 11.519], [-10.018, 2.082, 11.519], [-13.023, 5.205, 11.519], [-4.007, 8.329, 11.519], [-5.009, 1.041, 11.519], [-8.014, 4.164, 11.519], [0.0, 0.0, 11.519], [-3.005, 3.123, 11.519], [-8.515, 0.52, 11.486], [-5.51, 9.89, 11.486], [-6.512, 2.603, 11.486], [-9.517, 5.726, 11.486], [-12.522, 8.849, 11.486], [-1.503, 1.562, 11.486], [-4.508, 4.685, 11.486], [-7.513, 7.808, 11.486], [-11.52, 3.644, 11.486], [-2.504, 6.767, 11.486], [-10.519, 4.685, 9.982], [-5.51, 3.644, 9.982], [-8.515, 6.767, 9.982], [-11.52, 9.89, 9.982], [-12.522, 2.603, 9.982], [-3.506, 5.726, 9.982], [-6.512, 8.849, 9.982], [-7.513, 1.562, 9.982], [-13.524, 7.808, 9.982], [-2.504, 0.52, 9.982], [-10.018, 8.329, 9.996], [-5.009, 7.288, 9.996], [-8.014, 10.411, 9.996], [-9.016, 3.123, 9.996], [-12.021, 6.246, 9.996], [-3.005, 9.37, 9.996], [-4.007, 2.082, 9.996], [-7.012, 5.205, 9.996], [-11.02, 1.041, 9.996], [-2.004, 4.164, 9.996], [-10.018, 2.082, 8.403], [-5.009, 1.041, 8.403], [-8.014, 4.164, 8.403], [-11.02, 7.288, 8.403], [-12.021, 0.0, 8.403], [-3.005, 3.123, 8.403], [-6.011, 6.246, 8.403], [-9.016, 9.37, 8.403], [-13.023, 5.205, 8.403], [-4.007, 8.329, 8.403], [-9.517, 5.726, 8.476], [-4.508, 4.685, 8.476], [-7.513, 7.808, 8.476], [-8.515, 0.52, 8.476], [-11.52, 3.644, 8.476], [-2.504, 6.767, 8.476], [-5.51, 9.89, 8.476], [-6.512, 2.603, 8.476], [-12.522, 8.849, 8.476], [-1.503, 1.562, 8.476], [-11.52, 9.89, 7.139], [-6.512, 8.849, 7.139], [-7.513, 1.562, 7.139], [-10.519, 4.685, 7.139], [-1.503, 7.808, 7.139], [-2.504, 0.52, 7.139], [-5.51, 3.644, 7.139], [-8.515, 6.767, 7.139], [-0.501, 2.603, 7.139], [-3.506, 5.726, 7.139], [-9.016, 3.123, 7.03], [-4.007, 2.082, 7.03], [-7.012, 5.205, 7.03], [-10.018, 8.329, 7.03], [-11.02, 1.041, 7.03], [-2.004, 4.164, 7.03], [-5.009, 7.288, 7.03], [-6.011, 0.0, 7.03], [-12.021, 6.246, 7.03], [-3.005, 9.37, 7.03]]}}, {"contact_thickness": "7 planes", "contact_strains": [0.0315, -0.0386], "area_A2": 125.15, "weight": 0.5, "values": {"electron_barrier_eV": 0.732, "hole_barrier_eV": 1.68, "work_function_of_slab_underside_eV": 3.12, "vacuum_level_change_on_adding_sheet_eV": 1.778, "rigid_work_of_separation_J_per_m2": 2.364, "spacing_between_outer_planes_A": 2.379}, "largest_force_eV_per_A": 0.033, "structure_from_learned_potential": {"cell_A": [[-2.004, 10.411, 0.0], [-12.021, 0.0, 0.0], [0.0, 0.0, 30.964]], "symbols": ["In", "In", "Se", "Se", "In", "In", "Se", "Se", "In", "In", "Se", "Se", "In", "In", "Se", "Se", "In", "In", "Se", "Se", "In", "In", "Se", "Se", "In", "In", "Se", "Se", "In", "In", "Se", "Se", "In", "In", "Se", "Se", "Ti", "Ti", "Ti", "Ti", "Ti", "Ti", "Ti", "Ti", "Ti", "Ti", "N", "N", "N", "N", "N", "N", "N", "N", "N", "N", "Ti", "Ti", "Ti", "Ti", "Ti", "Ti", "Ti", "Ti", "Ti", "Ti", "N", "N", "N", "N", "N", "N", "N", "N", "N", "N", "Ti", "Ti", "Ti", "Ti", "Ti", "Ti", "Ti", "Ti", "Ti", "Ti", "N", "N", "N", "N", "N", "N", "N", "N", "N", "N", "Ti", "Ti", "Ti", "Ti", "Ti", "Ti", "Ti", "Ti", "Ti", "Ti", "N", "N", "N", "N", "N", "N", "N", "N", "N", "N", "Ti", "Ti", "Ti", "Ti", "Ti", "Ti", "Ti", "Ti", "Ti", "Ti", "N", "N", "N", "N", "N", "N", "N", "N", "N", "N", "Ti", "Ti", "Ti", "Ti", "Ti", "Ti", "Ti", "Ti", "Ti", "Ti", "N", "N", "N", "N", "N", "N", "N", "N", "N", "N", "Ti", "Ti", "Ti", "Ti", "Ti", "Ti", "Ti", "Ti", "Ti", "Ti", "N", "N", "N", "N", "N", "N", "N", "N", "N", "N"], "positions_A": [[-9.322, 0.176, 22.22], [-9.327, 0.066, 19.369], [-9.192, 2.414, 23.574], [-9.203, 2.523, 18.214], [-11.323, 3.604, 22.556], [-10.89, 3.94, 19.794], [-11.262, 6.009, 23.703], [-12.017, 6.021, 18.049], [-13.289, 7.123, 22.474], [-13.581, 7.344, 19.671], [-13.316, 9.494, 23.609], [-13.725, 9.715, 18.41], [-5.332, 0.09, 21.713], [-5.56, -0.23, 18.592], [-5.349, 2.247, 23.403], [-4.06, 2.184, 18.146], [-7.26, 3.719, 22.191], [-6.632, 2.82, 19.383], [-7.345, 5.796, 23.964], [-7.026, 5.42, 18.23], [-9.139, 7.0, 22.389], [-9.17, 6.217, 19.661], [-9.236, 9.457, 23.316], [-9.923, 8.469, 18.205], [-1.406, 0.198, 22.471], [-1.743, 0.457, 19.686], [-1.233, 2.396, 23.946], [-0.905, 2.788, 18.587], [-3.237, 3.577, 22.745], [-2.812, 3.777, 20.04], [-3.196, 5.961, 23.91], [-3.428, 5.843, 18.636], [-5.355, 6.979, 22.799], [-5.421, 6.734, 20.048], [-5.521, 9.469, 23.53], [-5.159, 8.814, 18.472], [-10.018, 2.121, 15.862], [-4.992, 1.038, 15.983], [-7.991, 4.12, 16.042], [-11.057, 7.348, 16.056], [-0.026, 0.015, 15.89], [-3.036, 3.102, 15.965], [-6.056, 6.222, 15.928], [-8.996, 9.372, 15.98], [-0.956, 5.202, 15.904], [-4.012, 8.307, 15.96], [-9.491, 5.695, 15.924], [-4.509, 4.681, 15.918], [-7.511, 7.814, 15.928], [-8.506, 0.496, 15.908], [-11.502, 3.619, 15.903], [-2.535, 6.802, 15.931], [-5.544, 9.945, 15.899], [-6.542, 2.626, 15.944], [-12.47, 8.801, 15.901], [-1.449, 1.501, 15.92], [-11.497, 9.878, 14.588], [-6.517, 8.859, 14.606], [-7.505, 1.552, 14.612], [-10.491, 4.692, 14.606], [-13.527, 7.802, 14.594], [-2.51, 0.523, 14.583], [-5.515, 3.647, 14.606], [-8.53, 6.764, 14.627], [-0.506, 2.603, 14.586], [-3.507, 5.724, 14.614], [-9.005, 3.122, 14.536], [-4.004, 2.094, 14.557], [-7.02, 5.201, 14.554], [-10.001, 8.33, 14.553], [-11.023, 1.027, 14.533], [-2.007, 4.156, 14.545], [-5.008, 7.295, 14.568], [-6.007, 0.005, 14.546], [-12.012, 6.245, 14.553], [-3.017, 9.36, 14.568], [-11.02, 7.288, 13.022], [-6.011, 6.246, 13.022], [-9.016, 9.37, 13.022], [-10.018, 2.082, 13.022], [-13.023, 5.205, 13.022], [-4.007, 8.329, 13.022], [-5.009, 1.041, 13.022], [-8.014, 4.164, 13.022], [0.0, 0.0, 13.022], [-3.005, 3.123, 13.022], [-8.515, 0.52, 12.997], [-5.51, 9.89, 12.997], [-6.512, 2.603, 12.997], [-9.517, 5.726, 12.997], [-12.522, 8.849, 12.997], [-1.503, 1.562, 12.997], [-4.508, 4.685, 12.997], [-7.513, 7.808, 12.997], [-11.52, 3.644, 12.997], [-2.504, 6.767, 12.997], [-10.519, 4.685, 11.493], [-5.51, 3.644, 11.493], [-8.515, 6.767, 11.493], [-11.52, 9.89, 11.493], [-12.522, 2.603, 11.493], [-3.506, 5.726, 11.493], [-6.512, 8.849, 11.493], [-7.513, 1.562, 11.493], [-13.524, 7.808, 11.493], [-2.504, 0.52, 11.493], [-10.018, 8.329, 11.495], [-5.009, 7.288, 11.495], [-8.014, 10.411, 11.495], [-9.016, 3.123, 11.495], [-12.021, 6.246, 11.495], [-3.005, 9.37, 11.495], [-4.007, 2.082, 11.495], [-7.012, 5.205, 11.495], [-11.02, 1.041, 11.495], [-2.004, 4.164, 11.495], [-10.018, 2.082, 9.965], [-5.009, 1.041, 9.965], [-8.014, 4.164, 9.965], [-11.02, 7.288, 9.965], [-12.021, 0.0, 9.965], [-3.005, 3.123, 9.965], [-6.011, 6.246, 9.965], [-9.016, 9.37, 9.965], [-13.023, 5.205, 9.965], [-4.007, 8.329, 9.965], [-9.517, 5.726, 9.992], [-4.508, 4.685, 9.992], [-7.513, 7.808, 9.992], [-8.515, 0.52, 9.992], [-11.52, 3.644, 9.992], [-2.504, 6.767, 9.992], [-5.51, 9.89, 9.992], [-6.512, 2.603, 9.992], [-12.522, 8.849, 9.992], [-1.503, 1.562, 9.992], [-11.52, 9.89, 8.395], [-6.512, 8.849, 8.395], [-7.513, 1.562, 8.395], [-10.519, 4.685, 8.395], [-1.503, 7.808, 8.395], [-2.504, 0.52, 8.395], [-5.51, 3.644, 8.395], [-8.515, 6.767, 8.395], [-0.501, 2.603, 8.395], [-3.506, 5.726, 8.395], [-9.016, 3.123, 8.46], [-4.007, 2.082, 8.46], [-7.012, 5.205, 8.46], [-10.018, 8.329, 8.46], [-11.02, 1.041, 8.46], [-2.004, 4.164, 8.46], [-5.009, 7.288, 8.46], [-6.011, 0.0, 8.46], [-12.021, 6.246, 8.46], [-3.005, 9.37, 8.46], [-11.02, 7.288, 7.139], [-6.011, 6.246, 7.139], [-9.016, 9.37, 7.139], [-10.018, 2.082, 7.139], [-13.023, 5.205, 7.139], [-4.007, 8.329, 7.139], [-5.009, 1.041, 7.139], [-8.014, 4.164, 7.139], [-14.025, 10.411, 7.139], [-3.005, 3.123, 7.139], [-8.515, 0.52, 7.0], [-5.51, 9.89, 7.0], [-6.512, 2.603, 7.0], [-9.517, 5.726, 7.0], [-12.522, 8.849, 7.0], [-1.503, 1.562, 7.0], [-4.508, 4.685, 7.0], [-7.513, 7.808, 7.0], [-11.52, 3.644, 7.0], [-2.504, 6.767, 7.0]]}, "structure_after_dft": {"cell_A": [[-2.004, 10.411, 0.0], [-12.021, 0.0, 0.0], [0.0, 0.0, 30.964]], "symbols": ["In", "In", "Se", "Se", "In", "In", "Se", "Se", "In", "In", "Se", "Se", "In", "In", "Se", "Se", "In", "In", "Se", "Se", "In", "In", "Se", "Se", "In", "In", "Se", "Se", "In", "In", "Se", "Se", "In", "In", "Se", "Se", "Ti", "Ti", "Ti", "Ti", "Ti", "Ti", "Ti", "Ti", "Ti", "Ti", "N", "N", "N", "N", "N", "N", "N", "N", "N", "N", "Ti", "Ti", "Ti", "Ti", "Ti", "Ti", "Ti", "Ti", "Ti", "Ti", "N", "N", "N", "N", "N", "N", "N", "N", "N", "N", "Ti", "Ti", "Ti", "Ti", "Ti", "Ti", "Ti", "Ti", "Ti", "Ti", "N", "N", "N", "N", "N", "N", "N", "N", "N", "N", "Ti", "Ti", "Ti", "Ti", "Ti", "Ti", "Ti", "Ti", "Ti", "Ti", "N", "N", "N", "N", "N", "N", "N", "N", "N", "N", "Ti", "Ti", "Ti", "Ti", "Ti", "Ti", "Ti", "Ti", "Ti", "Ti", "N", "N", "N", "N", "N", "N", "N", "N", "N", "N", "Ti", "Ti", "Ti", "Ti", "Ti", "Ti", "Ti", "Ti", "Ti", "Ti", "N", "N", "N", "N", "N", "N", "N", "N", "N", "N", "Ti", "Ti", "Ti", "Ti", "Ti", "Ti", "Ti", "Ti", "Ti", "Ti", "N", "N", "N", "N", "N", "N", "N", "N", "N", "N"], "positions_A": [[-9.522, 0.387, 22.041], [-9.45, 0.055, 19.228], [-9.49, 2.624, 23.385], [-9.279, 2.554, 18.227], [-11.66, 3.756, 22.349], [-11.002, 4.175, 19.62], [-11.469, 6.156, 23.571], [-12.13, 6.184, 18.045], [-13.48, 7.313, 22.392], [-13.814, 7.393, 19.626], [-13.544, 9.723, 23.4], [-13.926, 9.773, 18.412], [-5.57, 0.216, 21.591], [-5.643, -0.266, 18.602], [-5.638, 2.47, 23.202], [-4.1, 2.134, 18.138], [-7.583, 4.091, 22.154], [-6.704, 2.871, 19.469], [-7.541, 6.037, 24.128], [-7.068, 5.405, 18.182], [-9.276, 7.304, 22.534], [-8.904, 5.971, 20.095], [-9.471, 9.776, 23.313], [-9.931, 8.481, 18.226], [-1.649, 0.442, 22.309], [-2.014, 0.651, 19.504], [-1.45, 2.539, 23.916], [-1.061, 3.003, 18.373], [-3.456, 3.746, 22.77], [-2.79, 3.89, 20.095], [-3.352, 6.145, 23.872], [-3.634, 5.858, 18.652], [-5.573, 7.159, 22.899], [-5.571, 6.776, 20.142], [-5.73, 9.7, 23.424], [-5.282, 8.81, 18.487], [-10.036, 2.104, 15.872], [-4.998, 1.062, 15.961], [-8.006, 4.163, 16.006], [-11.101, 7.39, 16.014], [-0.004, -0.012, 15.886], [-2.897, 2.963, 16.014], [-6.093, 6.281, 15.948], [-9.094, 9.44, 15.978], [-0.833, 5.063, 15.946], [-4.022, 8.318, 15.997], [-9.482, 5.688, 15.888], [-4.523, 4.712, 15.887], [-7.497, 7.796, 15.895], [-8.5, 0.496, 15.891], [-11.492, 3.62, 15.892], [-2.61, 6.875, 15.898], [-5.548, 9.936, 15.853], [-6.532, 2.625, 15.91], [-12.498, 8.822, 15.877], [-1.474, 1.511, 15.892], [-11.526, 9.9, 14.543], [-6.545, 8.87, 14.581], [-7.496, 1.568, 14.57], [-10.478, 4.705, 14.552], [-13.545, 7.788, 14.562], [-2.517, 0.5, 14.546], [-5.492, 3.662, 14.61], [-8.544, 6.772, 14.6], [-0.479, 2.569, 14.511], [-3.506, 5.712, 14.65], [-9.011, 3.121, 14.539], [-3.995, 2.079, 14.54], [-7.017, 5.212, 14.553], [-10.016, 8.349, 14.549], [-11.02, 1.021, 14.506], [-1.988, 4.148, 14.567], [-5.019, 7.303, 14.555], [-6.022, 0.016, 14.551], [-12.02, 6.233, 14.557], [-3.018, 9.36, 14.543], [-11.02, 7.288, 13.038], [-6.011, 6.246, 13.038], [-9.016, 9.37, 13.038], [-10.018, 2.082, 13.038], [-13.023, 5.205, 13.038], [-4.007, 8.329, 13.038], [-5.009, 1.041, 13.038], [-8.014, 4.164, 13.038], [0.0, 0.0, 13.038], [-3.005, 3.123, 13.038], [-8.515, 0.52, 12.992], [-5.51, 9.89, 12.992], [-6.512, 2.603, 12.992], [-9.517, 5.726, 12.992], [-12.522, 8.849, 12.992], [-1.503, 1.562, 12.992], [-4.508, 4.685, 12.992], [-7.513, 7.808, 12.992], [-11.52, 3.644, 12.992], [-2.504, 6.767, 12.992], [-10.519, 4.685, 11.501], [-5.51, 3.644, 11.501], [-8.515, 6.767, 11.501], [-11.52, 9.89, 11.501], [-12.522, 2.603, 11.501], [-3.506, 5.726, 11.501], [-6.512, 8.849, 11.501], [-7.513, 1.562, 11.501], [-13.524, 7.808, 11.501], [-2.504, 0.52, 11.501], [-10.018, 8.329, 11.506], [-5.009, 7.288, 11.506], [-8.014, 10.411, 11.506], [-9.016, 3.123, 11.506], [-12.021, 6.246, 11.506], [-3.005, 9.37, 11.506], [-4.007, 2.082, 11.506], [-7.012, 5.205, 11.506], [-11.02, 1.041, 11.506], [-2.004, 4.164, 11.506], [-10.018, 2.082, 9.987], [-5.009, 1.041, 9.987], [-8.014, 4.164, 9.987], [-11.02, 7.288, 9.987], [-12.021, 0.0, 9.987], [-3.005, 3.123, 9.987], [-6.011, 6.246, 9.987], [-9.016, 9.37, 9.987], [-13.023, 5.205, 9.987], [-4.007, 8.329, 9.987], [-9.517, 5.726, 10.005], [-4.508, 4.685, 10.005], [-7.513, 7.808, 10.005], [-8.515, 0.52, 10.005], [-11.52, 3.644, 10.005], [-2.504, 6.767, 10.005], [-5.51, 9.89, 10.005], [-6.512, 2.603, 10.005], [-12.522, 8.849, 10.005], [-1.503, 1.562, 10.005], [-11.52, 9.89, 8.42], [-6.512, 8.849, 8.42], [-7.513, 1.562, 8.42], [-10.519, 4.685, 8.42], [-1.503, 7.808, 8.42], [-2.504, 0.52, 8.42], [-5.51, 3.644, 8.42], [-8.515, 6.767, 8.42], [-0.501, 2.603, 8.42], [-3.506, 5.726, 8.42], [-9.016, 3.123, 8.482], [-4.007, 2.082, 8.482], [-7.012, 5.205, 8.482], [-10.018, 8.329, 8.482], [-11.02, 1.041, 8.482], [-2.004, 4.164, 8.482], [-5.009, 7.288, 8.482], [-6.011, 0.0, 8.482], [-12.021, 6.246, 8.482], [-3.005, 9.37, 8.482], [-11.02, 7.288, 7.145], [-6.011, 6.246, 7.145], [-9.016, 9.37, 7.145], [-10.018, 2.082, 7.145], [-13.023, 5.205, 7.145], [-4.007, 8.329, 7.145], [-5.009, 1.041, 7.145], [-8.014, 4.164, 7.145], [-14.025, 10.411, 7.145], [-3.005, 3.123, 7.145], [-8.515, 0.52, 7.038], [-5.51, 9.89, 7.038], [-6.512, 2.603, 7.038], [-9.517, 5.726, 7.038], [-12.522, 8.849, 7.038], [-1.503, 1.562, 7.038], [-4.508, 4.685, 7.038], [-7.513, 7.808, 7.038], [-11.52, 3.644, 7.038], [-2.504, 6.767, 7.038]]}}], "notes_on_the_results": {"notes": ["in the first cell, the atoms of the sheet's lowest plane lie from 2.00 to 2.76 Å over the contact's top plane, and the barriers are means over places that differ by up to 0.64 eV", "in the second cell, the atoms of the sheet's lowest plane lie from 2.12 to 2.73 Å over the contact's top plane, and the barriers are means over places that differ by up to 0.36 eV", "a bond in the sheet has changed by over 10%, so the barriers only say where the free sheet's edges would lie"]}, "run_times": ["starting structure from the learned potential PET-MAD, 2 runs (156 to 176 atoms): 155 to 166 s each on 16 vCPUs (AMD EPYC).", "r²SCAN+rVV10 relaxation in our DFT code, 2 runs (156 to 176 atoms): 995 to 1,736 s each on 60 vCPUs (AMD EPYC).", "r²SCAN+rVV10 single point in our DFT code, 2 runs (156 to 176 atoms): 221 to 226 s each on 60 vCPUs (AMD EPYC).", "r²SCAN+rVV10 single points on the whole and its two parts in our DFT code, 2 runs (156 to 176 atoms): 225 to 506 s each on 60 vCPUs (AMD EPYC, Intel Xeon)."]}